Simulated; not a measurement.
{"formula": "Ba2ScMoO6", "space_group": "P4_2/mnm", "property": "relaxed structure and formation energy", "method": {"name": "r²SCAN+U (U = 2.7 eV on Mo)", "program": "dft", "known_error": "On oxides and halides with a U in our tests, it missed measured formation enthalpies by 0.03 eV per atom and volumes by 1% on average. Its competing phases and elements may have used any of our builds. Put on one zero, their energies agreed within 0.13 meV per atom in nine of ten, but about one magnetic run in fifty ended in another state."}, "notes": ["The hull is built from a list of measured and predicted phases of these elements, in the same method. Most of those were relaxed by a learned potential and then loosely by DFT, which in a few left the potential's cell as it was.", "The energies of the metals with a U, and of O₂, F₂ and Cl₂, each have a shift that is fitted to measured formation enthalpies.", "A label such as O1 counts that element's sites, in the structure's order.", "The formation energy is relative to bcc Ba, hcp Sc (ferromagnetic in r²SCAN, unlike the real metal; the moments lower that metal by about 40 meV per Sc atom), Mo's fitted energy and O₂'s fitted energy.", "The gap in r²SCAN+U may be too narrow, but a U on Mo or W can also open a gap in a crystal that is really a metal.", "r²SCAN+U can choose the wrong magnetic order, or give one to a crystal that really has none.", "A U can give moments to a compound with one d electron that really has none, as it does the metal SrVO₃, and VO₂, whose ions really pair."], "caution": "Some of these results are doubtful; see the notes after them.", "values": {"formation_energy_eV_per_atom": -3.119, "energy_above_hull_meV_per_atom": 0, "band_gap_eV": 0.66, "density_g_per_cm3": 6.17, "volume_Å3_per_atom": 13.77, "magnetic_order": "ferromagnetic", "kind_of_order_is_decided_in_this_method": true, "net_moment_μB_per_formula_unit": 1.0, "dimensions_of_bonding": 3, "is_polar": false, "nearest_neighbours_Å": {"Mo–O": 1.92, "Sc–O": 2.08, "Ba–O": 2.89}, "neighbours": {"Ba": "12 O (4 at 2.89, 4 at 2.90 and 4 at 2.91 Å) [BaO₁₂ cuboctahedron]", "Sc": "6 O (2 at 2.08, 2 at 2.10 and 2 at 2.17 Å) [ScO₆ octahedron]", "Mo": "6 O (2 at 1.92, 2 at 2.01 and 2 at 2.02 Å) [MoO₆ octahedron]", "O1": "1 Mo at 2.02 Å, 1 Sc at 2.10 Å (Mo–O–Sc 180°) and 4 Ba at 2.89 Å", "O2": "1 Mo at 2.01 Å, 1 Sc at 2.08 Å (Mo–O–Sc 180°) and 4 Ba at 2.90 Å", "O3": "1 Mo at 1.92 Å, 1 Sc at 2.17 Å (Mo–O–Sc 180°) and 4 Ba at 2.91 Å"}, "shortest_distances_of_other_pairs_Å": {"Ba–Sc": 3.55, "Ba–Mo": 3.55}, "lowest_mixture_of_other_formulas": [{"formula": "Ba3Sc2MoO9", "space_group": "P-3m1", "share_of_atoms": 0.5, "formation_energy_eV_per_atom": -3.258, "structure_is_by_analogy": true}, {"formula": "Ba3ScMo2O9", "space_group": "Cm", "share_of_atoms": 0.5, "formation_energy_eV_per_atom": -2.961, "structure_is_by_analogy": true}], "energy_above_that_mixture_meV_per_atom": -9}, "structure": {"cell": {"a": 5.781, "c": 8.243}, "sites": [["Ba", "4d", 0, 0.5, 0.25], ["Sc", "2a", 0, 0, 0], ["Mo", "2b", 0, 0, 0.5], ["O", "4e", 0, 0, 0.2551], ["O", "4f", 0.254, 0.254, 0], ["O", "4g", 0.2651, 0.7349, 0]], "relaxed_in": "r²SCAN+U (U = 2.7 eV on Mo)", "before_relaxation": {"source": "a guess, made by putting other elements into a known structure and scaling its cell", "space_group": "P2_1/c", "cell": {"a": 5.883, "b": 5.872, "c": 10.224, "beta": 124.91}, "sites": [["Ba", "4e", 0.2454, 0.0236, 0.748], ["Sc", "2a", 0, 0, 0], ["Mo", "2d", 0.5, 0, 0.5], ["O", "4e", 0.1907, 0.2146, 0.4694], ["O", "4e", 0.2652, 0.7308, 0.4709], ["O", "4e", 0.3113, 0.0103, 0.2539]]}}, "notes_on_the_results": {"notes": ["DFT reaches this structure both by itself and after a learned potential has taken the relaxation's first steps. No distortion of lower symmetry was looked for, except any that an order of spins or orbitals brings, so the crystal may be unstable against one.", "The crystal's structure is within 0.1 Å of space group Fm-3m.", "The crystal's relaxation began in space group P2_1/c with 20 atoms in the primitive cell, and ended within 0.03 Å of the higher symmetry of space group P4_2/mnm.", "Through its 12 O, Ba shares faces with 6 Ba, 4 Sc and 4 Mo, and corners with 12 Ba. Through its 6 O, Sc shares faces with 8 Ba, and corners with 6 Mo. Through its 6 O, Mo shares faces with 8 Ba, and corners with 6 Sc.", "Another structure of this formula, one from Alexandria in space group Fm-3m too, lies 5 meV per atom above the crystal, which counts as a tie, and has nearly the same volume.", "Occupations of the d shells' natural orbitals, out of 1 for each spin, with U = 2.7 eV on Mo: Mo, majority 0.96, 0.40, 0.38, 0.37, 0.34 and minority 0.38, 0.37, 0.30 × 2, 0.24.", "The electrons with a U may settle in several states, and this is the lowest that a search found in this cell.", "Whether the band gap is direct is left open, since the calculated cell is nearly 2 copies of a smaller one, whose bands it folds together."]}, "run_times": {"relaxation_and_ground_state": ["The learned potential PET-MAD, first guess at the structure, which DFT may not use (20 atoms): 13 s on 4 vCPUs (Intel Xeon).", "r²SCAN+U single point, 8 runs (20 atoms): from 11 s (48 k-points, light settings) to 28 s (36 k-points, spin-polarised) on 4 vCPUs, summing to 2.7 min.", "r²SCAN+U single point, 7 runs (spin-polarised): from 10 s (20 atoms, 48 k-points, light settings) to 50 s (20 atoms, 192 k-points) on 16 vCPUs (AMD EPYC), summing to 3.1 min.", "r²SCAN+U search for the lowest filling of the orbitals, 3 runs (20 atoms, 8 k-points, spin-polarised, light settings): 19 s to 2.6 min each on 4 vCPUs (AMD EPYC), summing to 5.1 min.", "r²SCAN+U relaxation, 8 runs (spin-polarised): from 22 s (20 atoms, 36 k-points, 9 steps) to 2.1 min (40 atoms, 32 k-points, 15 steps) on 16 vCPUs (AMD EPYC), summing to 9.5 min.", "r²SCAN+U single point with band energies, 2 runs (20 atoms, 192 k-points, spin-polarised): 24 s (bands at 10 k-points) and 52 s (bands at 149 k-points) on 16 vCPUs (AMD EPYC).", "Together these used 4.2 vCPU-hours."]}}